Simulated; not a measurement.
{"formula": "Ca4GaSi3", "space_group": "Pmm2", "property": "orbital make-up of the electronic states", "method": {"name": "r²SCAN, with Löwdin's projections of the states", "program": "our DFT code", "known_error": "In our tests on 61 crystals, our DFT code and VASP agreed within 0.05 eV on a centre and 1 point on a share nine times in ten, but another choice of orbitals often changes a share by 10 to 60% of itself, and typically moves a centre by 0.1 eV, or by 0.3 for an early metal's d and 0.7 for a metal's p."}, "notes": ["Our DFT code projects the states on free atoms' orbitals, made orthogonal by Löwdin's method, and our own script averages over energy, so counts and shares are approximate.", "A shell's centre is the mean energy of the middle 80% of its filled states, over all its element's atoms, and its marks are the means around their 10% and 90% points. Its count includes its share of the bonds, so a formally empty shell has one too.", "Energies are from the Fermi level, and states are counted down to −17 eV. A shell may have gaps between its marks, so its centre is a mean and needn't be a level. Weight in a distant band can pull a mark far out, and the centre too.", "Densities of states are of both spins, and are converged to about 5%, except beside narrow peaks and in dips. Those at the Fermi level are averaged over about 0.1 eV, so beside a steep edge they take in its tail.", "The rest of the states lies in shells that aren't named, such as most elements' outer s, or in no orbital, as between the atoms. Most metals' empty p shells aren't projected on, so their neighbours' counts and shares take in part of that weight.", "The empty d shell of Ca is projected on for the shares, and not for the counts.", "The d shell of Ca is wide enough to take in part of the neighbours' states, so its weight at the Fermi level can be too high."], "structure": {"cell": {"a": 4.007, "b": 4.504, "c": 10.803}, "sites": [["Ca", "1a", 0, 0, 0], ["Ca", "1b", 0, 0.5, 0.4955], ["Ca", "1c", 0.5, 0, 0.2742], ["Ca", "1d", 0.5, 0.5, 0.7749], ["Ga", "1a", 0, 0, 0.7043], ["Si", "1b", 0, 0.5, 0.2027], ["Si", "1c", 0.5, 0, 0.5648], ["Si", "1d", 0.5, 0.5, 0.0705]], "relaxed_in": "r²SCAN", "starting_structure": "a calculated one from the Materials Project"}, "values": {"filled_shells": {"Ga 4s": {"electrons_per_atom": 1.4, "centre_eV": -6.18, "lower_mark_eV": -9.0, "upper_mark_eV": -2.6}, "Ga 4p": {"electrons_per_atom": 3.0, "centre_eV": -1.97, "lower_mark_eV": -6.2, "upper_mark_eV": -0.5}, "Si 3p": {"electrons_per_atom": 3.7, "centre_eV": -2.51, "lower_mark_eV": -5.8, "upper_mark_eV": -0.9}}, "states_at_the_fermi_level_per_eV_per_atom": 0.22, "mean_states_per_eV_per_atom_in_ranges_from_the_fermi_level": {"−1.5 to 0 eV": 0.45, "−0.3 to 0 eV": 0.22, "0 to 0.3 eV": 0.26, "0 to 1.5 eV": 0.5}, "shares_at_the_fermi_level_percent": {"Ca 3d": 49, "Si 3p": 22, "Ga 4p": 20, "Ga 4s": 1, "the rest": 8}, "states_at_the_fermi_level_per_eV_per_atom_of_its_element": {"Ca 3d": 0.21, "Ga 4s": 0.009, "Ga 4p": 0.35, "Si 3p": 0.13}}, "ground_state": {"method": "r²SCAN", "program": "our DFT code", "energy_above_hull_meV_per_atom": 0, "magnetic_order": "none"}, "notes_on_the_results": {"notes": ["Within 1.5 eV of the Fermi level the density of states, per eV and atom and averaged over about 0.1 eV, is highest (0.75) at the lower end of that range. Within 1.5 eV of the Fermi level it is lowest (0.22) at the Fermi level."]}, "run_times": {"this_property": ["Our DFT code, r²SCAN single point with density of states, 2 runs (8 atoms, 288 k-points, 1,440-point k-mesh for the density of states): 26 to 31 s each on 16 vCPUs (AMD EPYC).", "Of these, the runs added for the analysis of the shells (methods run: r²SCAN) used 6.9 vCPU-minutes.", "Of these, the runs added for the analysis of the Fermi level (methods run: r²SCAN) used 8.3 vCPU-minutes.", "A calculation may also rest on runs that weren't added for it."]}}